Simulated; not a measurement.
{"series": "the step X• + H₂ → X–H + H (X is the site's own atom), at the dangling bonds in a stack of nitrided SiO₂ on Si(110)", "what_changes": "the site", "about": "These values are gathered from the members' own records, and the series may have further members that aren't given here. A pair of members is compared in the methods that have both. The methods disagree on it if two put it in opposite orders, each by more than any stated margin, and it's otherwise too close to tell if one is within that margin. Signs are counted likewise. A percentage is null where the mean size is within the margin. Agreement between methods doesn't show that they're right.", "quantities": [{"quantity": "the barrier from the start, in eV", "methods_and_checks": ["Plane-wave PAW DFT, with waves that fade out about a cutoff of 510 eV and end at 561, the one k-point (¼, ¼, ¼) and 0.01 eV of Gaussian smearing. A learned potential proposed each route, and r²SCAN and HSE06 each relaxed its ends and its elastic band, unless a member's note says otherwise. The other hybrids are single points on HSE06's path, and the other functionals on r²SCAN's. Each member has its own lowest route, so the partner atoms can differ, as well as what the series changes. A route has a start and an end. Each is this route's own local minimum, with the reactants or the products side by side, and their lowest form can lie well under it. A site alone was relaxed once from the clean stack's structure, with no search for lower forms. Against 10 measured activation energies of H₂'s reaction with dangling bonds and of the H's loss, with zero-point terms, HSE06 was 0.35 eV off on average (16% of their size). That missed our marks, but beat predicting no change between like cases. The others' mean misses were: HISS 0.36 eV (17%), r²SCAN 0.39 eV (18%). At the Si and Ge of a channel, its barriers counted from H₂ in the gas were on average 0.33 eV too low (21%), and its energies to free an H atom 0.48 eV too high (18%). Some of the measured barriers count from H₂ dissolved in the oxide, which could move that first error by 0.1 eV (6%) either way. Those are all in Si, SiGe, SiC or SiO₂, and no other material's, passivant's or step's energy was checked."], "members": [{"member": "a dangling bond on N, backed by two Si, at H131, 0.3 Å into the amorphous SiO₂ from interface 2, Si(110) under nitrided SiO₂", "note": "In HSE06 and r²SCAN the H that is given off ends bonded to Si1, and not as a free atom.", "HSE06": 0.55, "HISS": 0.54, "LC-ωPBE": 0.54, "r²SCAN": 0.61, "r²SCAN+rVV10": 0.61, "RPBE": 0.72}, {"member": "a dangling bond on Si, backed by three O, at H133, 6.1 Å into the amorphous SiO₂ from interface 1, Si(110) under nitrided SiO₂", "HSE06": 0.46, "HISS": 0.47, "LC-ωPBE": 0.51, "r²SCAN": 0.46, "r²SCAN+rVV10": 0.46, "RPBE": 0.55}], "agreement": {"margin": 0.05, "all methods": {"on_each_member's_sign": {"agree": 2, "disagree": 0}, "on_each_pair's_order": {"agree": 0, "disagree": 0, "too_close_to_tell": 1}}, "HISS against HSE06": {"on_each_member's_sign": {"agree": 2, "disagree": 0}, "on_each_pair's_order": {"agree": 1, "disagree": 0}, "mean_difference": 0.0, "mean_absolute_difference_as_percent_of_the_mean_size": 2.0, "mean_absolute_difference_in_changes_between_members_as_percent_of_their_mean_size": 22.2}, "LC-ωPBE against HSE06": {"on_each_member's_sign": {"agree": 2, "disagree": 0}, "on_each_pair's_order": {"agree": 0, "disagree": 0, "too_close_to_tell": 1}, "mean_difference": 0.02, "mean_absolute_difference_as_percent_of_the_mean_size": 5.9, "mean_absolute_difference_in_changes_between_members_as_percent_of_their_mean_size": 66.7}, "r²SCAN against HSE06": {"on_each_member's_sign": {"agree": 2, "disagree": 0}, "on_each_pair's_order": {"agree": 1, "disagree": 0}, "mean_difference": 0.03, "mean_absolute_difference_as_percent_of_the_mean_size": 5.9, "mean_absolute_difference_in_changes_between_members_as_percent_of_their_mean_size": 66.7}, "r²SCAN+rVV10 against HSE06": {"on_each_member's_sign": {"agree": 2, "disagree": 0}, "on_each_pair's_order": {"agree": 1, "disagree": 0}, "mean_difference": 0.03, "mean_absolute_difference_as_percent_of_the_mean_size": 5.9, "mean_absolute_difference_in_changes_between_members_as_percent_of_their_mean_size": 66.7}, "RPBE against HSE06": {"on_each_member's_sign": {"agree": 2, "disagree": 0}, "on_each_pair's_order": {"agree": 1, "disagree": 0}, "mean_difference": 0.13, "mean_absolute_difference_as_percent_of_the_mean_size": 25.7, "mean_absolute_difference_in_changes_between_members_as_percent_of_their_mean_size": 88.9}}}, {"quantity": "the reverse barrier, in eV", "methods_and_checks": ["Plane-wave PAW DFT, with waves that fade out about a cutoff of 510 eV and end at 561, the one k-point (¼, ¼, ¼) and 0.01 eV of Gaussian smearing. A learned potential proposed each route, and r²SCAN and HSE06 each relaxed its ends and its elastic band, unless a member's note says otherwise. The other hybrids are single points on HSE06's path, and the other functionals on r²SCAN's. Each member has its own lowest route, so the partner atoms can differ, as well as what the series changes. A route has a start and an end. Each is this route's own local minimum, with the reactants or the products side by side, and their lowest form can lie well under it. A site alone was relaxed once from the clean stack's structure, with no search for lower forms. Against 10 measured activation energies of H₂'s reaction with dangling bonds and of the H's loss, with zero-point terms, HSE06 was 0.35 eV off on average (16% of their size). That missed our marks, but beat predicting no change between like cases. The others' mean misses were: HISS 0.36 eV (17%), r²SCAN 0.39 eV (18%). At the Si and Ge of a channel, its barriers counted from H₂ in the gas were on average 0.33 eV too low (21%), and its energies to free an H atom 0.48 eV too high (18%). Some of the measured barriers count from H₂ dissolved in the oxide, which could move that first error by 0.1 eV (6%) either way. Those are all in Si, SiGe, SiC or SiO₂, and no other material's, passivant's or step's energy was checked."], "members": [{"member": "a dangling bond on N, backed by two Si, at H131, 0.3 Å into the amorphous SiO₂ from interface 2, Si(110) under nitrided SiO₂", "note": "In HSE06 and r²SCAN the H that is given off ends bonded to Si1, and not as a free atom.", "HSE06": 1.64, "HISS": 1.68, "LC-ωPBE": 1.73, "r²SCAN": 1.53, "r²SCAN+rVV10": 1.52, "RPBE": 1.72}, {"member": "a dangling bond on Si, backed by three O, at H133, 6.1 Å into the amorphous SiO₂ from interface 1, Si(110) under nitrided SiO₂", "HSE06": 0.13, "HISS": 0.21, "LC-ωPBE": 0.24, "r²SCAN": 0.06, "r²SCAN+rVV10": 0.07, "RPBE": 0.02}], "agreement": {"margin": 0.05, "all methods": {"on_each_member's_sign": {"agree": 1, "disagree": 0, "too_close_to_tell": 1}, "on_each_pair's_order": {"agree": 1, "disagree": 0}}, "HISS against HSE06": {"on_each_member's_sign": {"agree": 2, "disagree": 0}, "on_each_pair's_order": {"agree": 1, "disagree": 0}, "mean_difference": 0.06, "mean_absolute_difference_as_percent_of_the_mean_size": 6.8, "mean_absolute_difference_in_changes_between_members_as_percent_of_their_mean_size": 2.6}, "LC-ωPBE against HSE06": {"on_each_member's_sign": {"agree": 2, "disagree": 0}, "on_each_pair's_order": {"agree": 1, "disagree": 0}, "mean_difference": 0.1, "mean_absolute_difference_as_percent_of_the_mean_size": 11.3, "mean_absolute_difference_in_changes_between_members_as_percent_of_their_mean_size": 1.3}, "r²SCAN against HSE06": {"on_each_member's_sign": {"agree": 2, "disagree": 0}, "on_each_pair's_order": {"agree": 1, "disagree": 0}, "mean_difference": -0.09, "mean_absolute_difference_as_percent_of_the_mean_size": 10.2, "mean_absolute_difference_in_changes_between_members_as_percent_of_their_mean_size": 2.6}, "r²SCAN+rVV10 against HSE06": {"on_each_member's_sign": {"agree": 2, "disagree": 0}, "on_each_pair's_order": {"agree": 1, "disagree": 0}, "mean_difference": -0.09, "mean_absolute_difference_as_percent_of_the_mean_size": 10.2, "mean_absolute_difference_in_changes_between_members_as_percent_of_their_mean_size": 4.0}, "RPBE against HSE06": {"on_each_member's_sign": {"agree": 1, "disagree": 0, "too_close_to_tell": 1}, "on_each_pair's_order": {"agree": 1, "disagree": 0}, "mean_difference": -0.015, "mean_absolute_difference_as_percent_of_the_mean_size": 10.7, "mean_absolute_difference_in_changes_between_members_as_percent_of_their_mean_size": 12.6}}}, {"quantity": "the reaction energy, in eV", "methods_and_checks": ["Plane-wave PAW DFT, with waves that fade out about a cutoff of 510 eV and end at 561, the one k-point (¼, ¼, ¼) and 0.01 eV of Gaussian smearing. A learned potential proposed each route, and r²SCAN and HSE06 each relaxed its ends and its elastic band, unless a member's note says otherwise. The other hybrids are single points on HSE06's path, and the other functionals on r²SCAN's. Each member has its own lowest route, so the partner atoms can differ, as well as what the series changes. A route has a start and an end. Each is this route's own local minimum, with the reactants or the products side by side, and their lowest form can lie well under it. A site alone was relaxed once from the clean stack's structure, with no search for lower forms. Against 10 measured activation energies of H₂'s reaction with dangling bonds and of the H's loss, with zero-point terms, HSE06 was 0.35 eV off on average (16% of their size). That missed our marks, but beat predicting no change between like cases. The others' mean misses were: HISS 0.36 eV (17%), r²SCAN 0.39 eV (18%). At the Si and Ge of a channel, its barriers counted from H₂ in the gas were on average 0.33 eV too low (21%), and its energies to free an H atom 0.48 eV too high (18%). Some of the measured barriers count from H₂ dissolved in the oxide, which could move that first error by 0.1 eV (6%) either way. Those are all in Si, SiGe, SiC or SiO₂, and no other material's, passivant's or step's energy was checked."], "members": [{"member": "a dangling bond on N, backed by two Si, at H131, 0.3 Å into the amorphous SiO₂ from interface 2, Si(110) under nitrided SiO₂", "note": "In HSE06 and r²SCAN the H that is given off ends bonded to Si1, and not as a free atom.", "HSE06": -1.09, "HISS": -1.13, "LC-ωPBE": -1.2, "r²SCAN": -0.92, "r²SCAN+rVV10": -0.9, "RPBE": -1.0}, {"member": "a dangling bond on Si, backed by three O, at H133, 6.1 Å into the amorphous SiO₂ from interface 1, Si(110) under nitrided SiO₂", "HSE06": 0.33, "HISS": 0.25, "LC-ωPBE": 0.28, "r²SCAN": 0.4, "r²SCAN+rVV10": 0.39, "RPBE": 0.53}], "agreement": {"margin": 0.05, "all methods": {"on_each_member's_sign": {"agree": 2, "disagree": 0}, "on_each_pair's_order": {"agree": 1, "disagree": 0}}, "HISS against HSE06": {"on_each_member's_sign": {"agree": 2, "disagree": 0}, "on_each_pair's_order": {"agree": 1, "disagree": 0}, "mean_difference": -0.06, "mean_absolute_difference_as_percent_of_the_mean_size": 8.5, "mean_absolute_difference_in_changes_between_members_as_percent_of_their_mean_size": 2.8}, "LC-ωPBE against HSE06": {"on_each_member's_sign": {"agree": 2, "disagree": 0}, "on_each_pair's_order": {"agree": 1, "disagree": 0}, "mean_difference": -0.08, "mean_absolute_difference_as_percent_of_the_mean_size": 11.3, "mean_absolute_difference_in_changes_between_members_as_percent_of_their_mean_size": 4.2}, "r²SCAN against HSE06": {"on_each_member's_sign": {"agree": 2, "disagree": 0}, "on_each_pair's_order": {"agree": 1, "disagree": 0}, "mean_difference": 0.12, "mean_absolute_difference_as_percent_of_the_mean_size": 16.9, "mean_absolute_difference_in_changes_between_members_as_percent_of_their_mean_size": 7.0}, "r²SCAN+rVV10 against HSE06": {"on_each_member's_sign": {"agree": 2, "disagree": 0}, "on_each_pair's_order": {"agree": 1, "disagree": 0}, "mean_difference": 0.125, "mean_absolute_difference_as_percent_of_the_mean_size": 17.6, "mean_absolute_difference_in_changes_between_members_as_percent_of_their_mean_size": 9.2}, "RPBE against HSE06": {"on_each_member's_sign": {"agree": 2, "disagree": 0}, "on_each_pair's_order": {"agree": 1, "disagree": 0}, "mean_difference": 0.145, "mean_absolute_difference_as_percent_of_the_mean_size": 20.4, "mean_absolute_difference_in_changes_between_members_as_percent_of_their_mean_size": 7.7}}}]}